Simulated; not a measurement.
{"material": "amorphous Si₅₄Al₂₅B₁₄Ti₇ oxide", "family": "silicate glasses and oxynitrides", "design": {"base": "Si", "second": "B", "second_percent": 14, "third": "Al", "third_percent": 25, "fourth": "Ti", "fourth_percent": 7, "nitrogen": 0}, "nominal_atomic_percent": {"Al": 8.91, "B": 4.99, "O": 64.35, "Si": 19.25, "Ti": 2.5}, "method": "The learned potential PET-MAD-S 1.6 cooled 6 melts of about 100 atoms (starting temperature 4200 to 4500 K) at 120 K/ps, with its pressure corrected to DFT's, to 45% of their starting temperature, and then to 300 K in a few ps. r²SCAN+rVV10 then relaxed each glass's atoms and volume at 0 K. Springs kept the hot anions from pairing. So fast a quench leaves more disorder than a real glass has, and the composition may really crystallise or unmix. VASP then calculated the cells in r²SCAN+rVV10 at one k-point, without spin. A cell counts as relaxed if no force is over 0.15 eV/Å. A learned potential proposes how the ions follow a strain or a field, and directions in which it slides are pinned. That can leave one cell's modulus a fifth too high. The moduli are Voigt's averages, an upper bound. Neighbours are counted within 1.32 times the cation's usual distance to its three nearest anions, and their means are over the cations. The mean bond length averages each kind of bond's median. The formation energy is from the elements' crystals and molecules, whose runs had their own cutoff and k-meshes, with no correction. The electrons' responses are plain r²SCAN's. The spectrum is of independent electrons on a finer mesh, with the empty bands raised by HSE06's shift. Tauc's line is fitted where α is 30,000 to 100,000 per cm, and no gap is given where it ends well below the cells' lowest transitions. The index is at 633 nm, from ε∞ in a finite field, with that spectrum's dispersion.", "check_against_measurements": {"summary": "Against measurements on dense films and bulk glasses of oxides and oxynitrides, this method's mean error, and its root-mean-square error in a change, were: density 1% low and 5% (45 cases); Young's modulus 18% low and 21% (29 cases); index 1% high and 3% (34 cases); dielectric constant κ 3% low and 37% (76 cases); Tauc gap 13% low and 23% (31 cases, and 1 with no value). Over amorphous materials of all sorts, they were 1% high and 2% for 50 bond lengths, and 1% high and 13% for 53 coordination numbers. No formation energy or thermal conductivity was compared.", "properties": {"density": {"bar": "met", "least_change_taken_as_resolved": "12%"}, "Young's modulus": {"bar": "missed, with an error in a change of 21% (23% among films), against a bar of 11% and 64% for predicting no change", "least_change_taken_as_resolved": "26%"}, "refractive index": {"bar": "missed, with an error in a change of 4.1% among films, against a bar of 3.5% and 19% for predicting no change", "least_change_taken_as_resolved": "7%"}, "dielectric constant κ": {"bar": "missed, with an error in a change of 37% (45% among films), against a bar of 15% and 90% for predicting no change", "least_change_taken_as_resolved": "57%"}, "Tauc gap": {"bar": "missed, with an error in a change of 23%, against a bar of 9% and 39% for predicting no change", "least_change_taken_as_resolved": "26%"}, "mean bond length": {"bar": "missed, with an error in a change of 2.7% among films, against a bar of 2% and 22% for predicting no change", "least_change_taken_as_resolved": "4%"}, "mean coordination number": {"bar": "missed, with an error in a change of 13% (15% among films), against a bar of 10% and 69% for predicting no change", "least_change_taken_as_resolved": "17%"}}}, "density_g_per_cm3": {"mean": 2.364, "standard_error": 0.036, "cells": 6}, "youngs_modulus_gpa": {"mean": 69.382, "standard_error": 1.869, "cells": 6}, "refractive_index": {"mean": 1.547, "standard_error": 0.016, "cells": 4}, "static_dielectric_constant": {"mean": 5.006, "standard_error": 0.295, "cells": 4}, "tauc_gap_ev": {"mean": 4.626, "standard_error": 0.38, "cells": 4}, "mean_coordination": {"mean": 3.967, "standard_error": 0.021, "cells": 6}, "mean_bond_length_angstrom": {"mean": 1.649, "standard_error": 0.003, "cells": 6}, "formation_energy_ev_per_atom": {"mean": -2.955, "standard_error": 0.006, "cells": 6}, "reuss_lower_bound_on_youngs_modulus_gpa": 59.834, "neighbours": {"Al": {"O": {"number": 4.167, "median_distance_angstrom": 1.764}}, "B": {"O": {"number": 3.067, "median_distance_angstrom": 1.37}}, "O": {"Al": {"number": 0.58, "median_distance_angstrom": 1.764}, "B": {"number": 0.237, "median_distance_angstrom": 1.37}, "Si": {"number": 1.196, "median_distance_angstrom": 1.62}, "Ti": {"number": 0.186, "median_distance_angstrom": 1.832}}, "Si": {"O": {"number": 4.0, "median_distance_angstrom": 1.62}}, "Ti": {"O": {"number": 4.8, "median_distance_angstrom": 1.832}}}, "spectrum": {"note": "Near and below the gap it includes the defect states that so fast a quench leaves.", "photon_energy_ev": [3.6, 4.1, 4.6, 5.1, 5.6, 6.1, 6.6, 7.1, 7.6], "epsilon_2": [0.0, 0.0, 0.007, 0.04, 0.136, 0.409, 0.491, 0.501, 0.604]}, "notes_on_the_results": {"remarks": ["HSE06's highest filled and lowest empty levels at Γ, which may be a defect's, lie 5.22, 4.40, 4.35, 4.12 eV apart in the cells. It puts the six levels on each side of the gap 1.34 eV further apart, on average, than r²SCAN does.", "Tauc's line is fitted to the cells' mean r²SCAN spectrum of independent electrons, raised by that much, where α is 30,000 to 100,000 cm⁻¹. α first reaches 10,000 cm⁻¹ at 5.25 eV and 100,000 cm⁻¹ at 6.65 eV.", "The cells' own indices are 1.520, 1.573, 1.517, 1.577, and those cells' mean density is 2.383 g/cm³."]}, "run_times": ["melt and quench on the learned potential PET-MAD-S 1.6 (with VASP's single points, to correct its pressure), 6 runs (98 to 101 atoms): 2,968 to 5,062 s each on 4 vCPUs (AMD EPYC, Intel Xeon).", "r²SCAN+rVV10 relaxation in VASP, 6 runs (98 to 101 atoms): 241 to 866 s each on 16 vCPUs (AMD EPYC, Intel Xeon).", "r²SCAN response to a field in VASP, 4 runs (98 to 101 atoms): 1,063 to 2,038 s each on 16 vCPUs (AMD EPYC, Intel Xeon).", "r²SCAN response to a field in VASP (again, by damped steps, as the Born charges had missed their sum rule), 4 runs (98 to 101 atoms): 1,653 to 2,384 s each on 16 vCPUs (AMD EPYC).", "r²SCAN+rVV10 force constants in VASP, 4 runs (98 to 101 atoms): 467 to 799 s each on 16 vCPUs (AMD EPYC).", "r²SCAN+rVV10 elastic constants in VASP, 6 runs (98 to 101 atoms): 798 to 1,429 s each on 16 vCPUs (AMD EPYC, Intel Xeon).", "HSE06 levels in VASP, 4 runs (98 to 101 atoms): 123 to 182 s each on 16 vCPUs (AMD EPYC, Intel Xeon).", "r²SCAN optical spectrum in VASP, 4 runs (98 to 101 atoms): 456 to 859 s each on 16 vCPUs (AMD EPYC)."]}